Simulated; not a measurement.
{"formula": "Ta0.5W0.5Se2", "space_group": "P6_3/mmc", "property": "random alloy", "of": {"alloy": "Ta1-xWxSe2", "x": 0.5}, "method": {"name": "r²SCAN+rVV10 on a special quasirandom cell of 48 atoms, at 0 K and without the entropy of mixing", "program": "The DFT code, and icet 4.0 for the arrangement", "known_error": "We have no test on such alloys, and in our tests on eight alloys of two metals, the mixing energy missed the measured or fitted one by 17 meV per atom on average, and by 48 in Cu–Au."}, "notes": ["In our tests on metals, r²SCAN made strong magnets' moments 14% too large on average, and gave moments to many that have no magnetic order, which can also shift a mixing energy.", "Without a U, r²SCAN's gap in a compound with moments on an open d shell can be several times too narrow, or missing.", "The distances are means over each shared site's 6 nearest atoms.", "The formation energy is relative to bcc Ta, bcc W and trigonal Se."], "structure": {"cell": {"a": 3.378, "c": 13.013}, "sites": [[{"Ta": 0.5, "W": 0.5}, "2c", "1/3", "2/3", 0.25], ["Se", "4f", "1/3", "2/3", 0.6224]], "relaxed_in": "r²SCAN+rVV10", "starting_structure": "one between the relaxed TaSe2 and WSe2, both begun in the structure of TaSe2, which is a calculated one from the Materials Project"}, "values": {"mixing_energy_meV_per_atom": 11.9, "interaction_parameter_eV_per_shared_site": 0.143, "formation_energy_eV_per_atom": -0.766, "net_spin_moment_μB_per_atom": 0.0, "mean_sizes_of_spin_moments_in_atomic_spheres_μB": {"Ta": 0.06, "W": 0.11}, "density_g_per_cm3": 8.79, "volume_Å3_per_atom": 21.44, "volume_above_vegards_law_percent": -0.6, "mean_nearest_neighbour_distances_Å": {"Ta–Se": 2.58, "W–Se": 2.55}}, "ground_state": {"method": "r²SCAN+rVV10", "program": "dft", "energy_above_hull_meV_per_atom": 12}, "notes_on_the_results": {"notes": ["The cell has no gap in r²SCAN+rVV10, so HSE06 wasn't run.", "The mixing energy takes the end members on the cell's own k-points, and would be 11.9 meV per atom with them on their usual meshes. In our tests on small cells of metals, the k-points left errors of up to 4 meV per atom in the mixing energy.", "The cell's spins were started in the antiferromagnetic order that was found for TaSe2. No other start was tried, so a lower state may exist, and a real alloy's spins may be disordered. The mixing energy is taken from each end member's own lowest state, which for WSe2 has no moments.", "The structure is the supercell's average, in TaSe2's symmetry, and the atoms lie up to 0.16 Å from its sites. A learned potential took the relaxation's first steps, and DFT finished it.", "Another structure of this formula, one from our own calculations in space group Pm, lies 10 meV per atom below the crystal. That structure has a formation energy of −0.776 eV per atom and 21.3 Å³ per atom, and is listed with 12 atoms in its primitive cell. On its own mesh of k-points, that structure's gap is zero in r²SCAN+rVV10."]}, "run_times": {"this_property": ["r²SCAN+rVV10 single point, 5 runs (6 atoms): from 8 s (432 k-points, light settings) to 24 s (576 k-points, spin-polarised, light settings) on 4 vCPUs, summing to 76 s.", "r²SCAN+rVV10 single point, 5 runs (spin-polarised, light settings): from 5 s (12 atoms, 288 k-points) to 17 s (24 atoms, 108 k-points) on 16 vCPUs, summing to 51 s.", "r²SCAN+rVV10 single point, 2 runs (spin-polarised, light settings): 3 s (12 atoms, 288 k-points) and 3 s (24 atoms, 108 k-points) on one H100 GPU.", "r²SCAN+rVV10 relaxation, 3 runs (spin-polarised): from 14 s (6 atoms, 363 k-points, 7 steps) to 45 s (24 atoms, 256 k-points, 2 steps) on 16 vCPUs, summing to 93 s.", "r²SCAN+rVV10 relaxation, 2 runs (spin-polarised, 6 steps): 4 s (6 atoms, 1,024 k-points) and 5 s (24 atoms, 40 k-points) on one H100 GPU.", "r²SCAN+rVV10 single point with band energies, 3 runs (24 atoms, 256 k-points, spin-polarised): from 43 s (bands at 18 k-points) to 2.2 min (bands at 79 k-points) on 16 vCPUs, summing to 3.6 min.", "r²SCAN+rVV10 single point with band energies (24 atoms, 24 k-points, bands at 15 k-points, spin-polarised): 3 s on one H100 GPU.", "r²SCAN+rVV10+SOC single point with band energies (24 atoms, 24 k-points, bands at 15 k-points): 31 s on one H100 GPU.", "The learned potential PET-MAD, first guess at the structure, which DFT may not use (6 atoms): 12 s on 4 vCPUs (AMD EPYC).", "r²SCAN+rVV10 single point, 2 runs (6 atoms, 98 k-points, spin-polarised): 8 s each on 4 vCPUs (AMD EPYC).", "r²SCAN+rVV10 single point, 4 runs: from 18 s (6 atoms, 720 k-points) to 5.8 min (48 atoms, 90 k-points, spin-polarised) on 16 vCPUs (AMD EPYC), summing to 12 min.", "r²SCAN+rVV10 relaxation, 5 runs (6 atoms): from 7 s (98 k-points, 2 steps) to 12 s (98 k-points, 8 steps) on 4 vCPUs (AMD EPYC), summing to 44 s.", "r²SCAN+rVV10 relaxation, 2 runs (48 atoms, 20 k-points, spin-polarised, 7 steps): 3.9 to 4.0 min each on 16 vCPUs (AMD EPYC).", "r²SCAN+rVV10 single point with band energies, 2 runs (6 atoms, 98 k-points): 7 s (bands at 27 k-points) and 9 s (bands at 70 k-points) on 4 vCPUs.", "The learned potential PET-OMat, relaxations of the shaken end members, with the choice of their supercell (48 atoms): 3.8 min on 4 vCPUs (AMD EPYC).", "icet and the learned potential PET-OMat, search for a special quasirandom structure, and its relaxation to start DFT from (48 atoms): 3.6 min on 4 vCPUs (AMD EPYC).", "r²SCAN+rVV10 relaxation, unconverged (48 atoms, 20 k-points, spin-polarised, 6 steps): 6.5 min on 16 vCPUs (AMD EPYC).", "Together these used 9.3 vCPU-hours and 50 s of an H100.", "Of these, the runs added for a random alloy's supercell (methods run: r²SCAN+rVV10, a learned potential) used 9.3 vCPU-hours and 16 s of an H100.", "A calculation may also rest on runs that weren't added for it.", "Its runs, timed or not, include those on its pure end members."]}}